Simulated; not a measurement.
{"formula": "NpMoC2", "space_group": "Pnma", "property": "relaxed structure and formation energy", "method": {"name": "r²SCAN", "program": "dft", "known_error": "On compounds of Pa to Cm in our tests, with or without rVV10, it missed over 50 measured formation enthalpies by 0.07 to 0.08 eV per atom and 147 volumes by 2.2% on average."}, "notes": ["A learned potential took the relaxation's first steps, and DFT finished it. No distortion of lower symmetry was looked for, except any that an order of spins or orbitals brings, so the crystal may be unstable against one.", "The values with spin–orbit coupling rest on a further run, with no atom moved and the spins started along c. All the others leave it out. With Pa to Cm we haven't tested the coupling's effect on the formation energy against measurement, and it can differ much between functionals and between programs.", "The hull is built from a list of measured and predicted phases of these elements, in the same method. Most of those were relaxed by a learned potential and then loosely by DFT, which in a few left the potential's cell as it was.", "In our tests the cohesive energies of 22 transition metals missed by 0.4 eV per atom on average, and a compound carries its elements' errors in proportion.", "In our tests the cohesive energies of Th to Cm missed by up to 1 eV per atom.", "The states at the Fermi level are averaged over about 0.1 eV.", "A label such as C1 counts that element's sites, in the structure's order.", "Our list of phases has no other structure of this formula, so none was compared.", "A partly filled 5f shell has several states in r²SCAN, and a calculation can end in one that is up to 0.1 eV per atom above the lowest, with another gap and another ranking of the magnetic orders. In our tests, r²SCAN's volumes for metals with moments on uranium, plutonium or americium ran from 6% too small to 15% too large.", "The moments on neptunium are the spins alone, without the orbital moment, which opposes the spin and is usually as large or larger. The real moments on neptunium, and their order, may be quite different, and in many such metals they vanish.", "Neptunium has no stable isotope, so this crystal is radioactive.", "DFT can miss strong correlation in the 5f bands of neptunium, so the real states at the Fermi level may be quite different.", "r²SCAN can give a metal moments that are too large, or that the real one lacks, and can choose the wrong order."], "structure": {"cell": {"a": 5.75, "b": 3.288, "c": 10.87}, "sites": [["Np", "4c", 0.0768, 0.25, 0.1404], ["Mo", "4c", 0.4194, 0.25, 0.8949], ["C", "4c", 0.1682, 0.25, 0.7529], ["C", "4c", 0.2344, 0.25, 0.4875]], "relaxed_in": "r²SCAN", "before_relaxation": {"source": "a guess, made by putting other elements into another crystal's structure, and relaxing or resizing it with learned potentials", "space_group": "Pnma", "cell": {"a": 5.716, "b": 3.299, "c": 10.881}, "sites": [["Np", "4c", 0.0799, 0.25, 0.1398], ["Mo", "4c", 0.4179, 0.25, 0.8956], ["C", "4c", 0.1641, 0.25, 0.754], ["C", "4c", 0.236, 0.25, 0.4873]]}}, "values": {"formation_energy_eV_per_atom": -0.329, "energy_above_hull_meV_per_atom": 0, "cohesive_energy_eV_per_atom": 6.63, "band_gap_eV": 0.0, "states_at_fermi_level_per_eV_per_atom": 0.45, "unenhanced_sommerfeld_coefficient_mJ_per_K2_per_mol_of_atoms": 1.07, "density_g_per_cm3": 11.54, "volume_Å3_per_atom": 12.84, "magnetic_order": "antiferromagnetic", "kind_of_order_is_decided_in_this_method": true, "net_moment_μB_per_formula_unit": 0.0, "formation_energy_with_spin_orbit_eV_per_atom": -0.355, "band_gap_with_spin_orbit_eV": 0.0, "states_at_fermi_level_with_spin_orbit_per_eV_per_atom": 0.5, "dimensions_of_bonding": 3, "is_polar": false, "nearest_neighbours_Å": {"Mo–C": 2.11, "Np–C": 2.41}, "neighbours": {"Np": "7 C at 2.41 to 2.58 Å, 7 Mo (2 at 3.22, 3 at 3.32 and 2 at 3.35 Å) and 4 Np (2 at 3.29 and 2 at 3.58 Å)", "Mo": "5 C at 2.11 to 2.22 Å, 4 Mo (2 at 2.96 and 2 at 3.29 Å) and 7 Np (2 at 3.22, 3 at 3.32 and 2 at 3.35 Å) [distorted MoC₅ trigonal bipyramid]", "C1": "2 Mo at 2.11 and 2.15 Å (179° apart) and 4 Np (2 at 2.46 and 2 at 2.52 Å)", "C2": "3 Mo (2 at 2.12 and 1 at 2.22 Å) and 3 Np (1 at 2.41 and 2 at 2.58 Å)"}, "lowest_mixture_of_other_formulas": [{"formula": "Np2C3", "space_group": "I-43d", "share_of_atoms": 0.625, "formation_energy_eV_per_atom": -0.304, "structure_is_from": "the Materials Project"}, {"formula": "Mo2C", "space_group": "Pbcn", "share_of_atoms": 0.375, "formation_energy_eV_per_atom": -0.132, "structure_is_from": "the Materials Project"}], "energy_above_that_mixture_meV_per_atom": -89}, "notes_on_the_results": {"notes": ["Through its 7 C, Np shares faces with 2 Np, edges with 4 Np and 7 Mo, and corners with 4 Np and 3 Mo. Through its 5 C, Mo shares edges with 7 Np and 2 Mo, and corners with 3 Np and 4 Mo (Mo–C–Mo 102 to 179°).", "The formation energy is relative to α-Np, bcc Mo and graphite.", "The relaxed crystal is itself among the listed phases, one built by analogy with a form of UMoC₂."]}, "run_times": {"relaxation_and_ground_state": ["The learned potential PET-OMat, first guess at the structure, which DFT may not use (16 atoms): 9 s on 4 vCPUs (AMD EPYC).", "r²SCAN single point, 2 runs (16 atoms): 17 s (216 k-points, light settings) and 2.0 min (60 k-points, spin-polarised) on 4 vCPUs (AMD EPYC).", "r²SCAN single point, 12 runs (spin-polarised): from 43 s (16 atoms, 216 k-points, light settings) to 46 min (32 atoms, 108 k-points, light settings) on 16 vCPUs, summing to 97 min.", "r²SCAN single point, 2 runs (32 atoms, spin-polarised): 5.7 min (108 k-points, light settings) and 7.0 min (240 k-points) on 32 vCPUs (AMD EPYC).", "r²SCAN relaxation, 2 runs (16 atoms, spin-polarised): 2.6 min (210 k-points, 6 steps) and 3.8 min (216 k-points, 10 steps) on 16 vCPUs.", "r²SCAN relaxation (32 atoms, 108 k-points, spin-polarised, 10 steps): 12 min on 32 vCPUs (AMD EPYC).", "r²SCAN single point, with its SCF unconverged, 2 runs (32 atoms, spin-polarised): 4.5 min (240 k-points) and 12 min (108 k-points, light settings) on 16 vCPUs.", "r²SCAN relaxation, stopped by an error (32 atoms, 108 k-points, spin-polarised): 2.0 min on 16 vCPUs (AMD EPYC).", "r²SCAN single point with band energies (16 atoms, 480 k-points, bands at 315 k-points, spin-polarised): 95 s on 16 vCPUs (AMD EPYC).", "r²SCAN single point with density of states (16 atoms, 135 k-points, 1,080-point k-mesh for the density of states, spin-polarised): 72 s on 16 vCPUs (Intel Xeon).", "r²SCAN+SOC single point with density of states (16 atoms, 135 k-points, 1,080-point k-mesh for the density of states): 7.8 min on 16 vCPUs (Intel Xeon).", "Together these used 49 vCPU-hours."]}}